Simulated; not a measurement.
{"formula": "BiMnO3", "space_group": "C2/c", "property": "band gap", "method": {"name": "HSE06, without phonons or spin–orbit coupling", "program": "dft", "known_error": "In our tests on 44 magnetic insulators of 3d metals, HSE06 missed the measured gap, mostly an edge of absorption, by 0.7 eV on average, and was usually too wide."}, "notes": ["The least direct gap is taken within one spin.", "Spin–orbit coupling, which is left out, may narrow or close this gap.", "In our tests on 266 insulators with bismuth, it took 0.45 eV off the gap in the median, and up to 1.7.", "HSE06's band edges were sought on its k-mesh, at points where the ground state's bands lie at or near their edges, and where its own levels pointed to a narrower gap. So a place that symmetry doesn't fix is usually taken from those bands, and is only rough.", "HSE06 can hold up moments and open a false gap in a compound that is really a metal, as many with one d electron or a mixed valence are.", "HSE06 with spin–orbit coupling isn't set up here for magnets.", "Coordinates of k are in the reciprocal axes of the conventional cell.", "The remaining notes are on the crystal's structure and ground state.", "The ground state's two gaps alone don't show whether spin–orbit coupling has inverted the bands.", "r²SCAN+U can choose the wrong magnetic order, or give one to a crystal that really has none."], "structure": {"cell": {"a": 9.582, "b": 5.634, "c": 9.891, "beta": 110.74}, "sites": [["Bi", "8f", 0.1366, 0.2163, 0.626], ["Mn", "4c", 0.25, 0.25, 0], ["Mn", "4e", 0, 0.2131, 0.25], ["O", "8f", 0.0981, 0.173, 0.0813], ["O", "8f", 0.1465, 0.4323, 0.3685], ["O", "8f", 0.147, 0.0455, 0.8358]], "relaxed_in": "r²SCAN+U (U = 1.7 eV on Mn)", "starting_structure": "a calculated one from the Materials Project"}, "values": {"band_gap_eV": 1.66, "gap_type": "indirect", "valence_top_at": "near k = (0, 0.33, 0)", "conduction_bottom_at": "near k = (0.67, 0.4, −0.67)", "least_direct_gap_eV": 1.71, "band_gap_with_spin_orbit_eV": null, "sizes_of_the_largest_moments_within_atomic_spheres_μB": {"Mn": 3.39}}, "measured": ["Measured: band gap 0.9 eV (monoclinic distorted perovskite, powder, soft X-ray emission and absorption).", "Measured on BiMnO3 (monoclinic perovskite, C2): ordered moment 3.2 μB (for Mn, 20 K, neutron powder diffraction)."], "ground_state": {"method": "r²SCAN+U", "program": "dft", "energy_above_hull_meV_per_atom": 23, "band_gap_eV": 0.31, "band_gap_with_spin_orbit_eV": 0.3, "magnetic_order": "ferromagnetic"}, "notes_on_the_results": {"notes": ["Both edges belong to the majority spin."]}, "run_times": {"this_property": ["HSE06 single point with band energies (20 atoms, 30 k-points, bands at 6 k-points, spin-polarised): 51 s on 16 vCPUs (AMD EPYC 9R45)."]}}